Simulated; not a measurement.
{"material": "amorphous SiO₂/largely crystalline HfO₂ with an oxide layer of 50% Al and 50% Tc", "family": "dipole layers between amorphous silica and largely crystalline hafnia", "design": {"dopant": "Tc", "codopant": "Al", "share": 50}, "added_cations_1e14_per_cm2": {"Al": 3.63, "Tc": 3.63}, "method": "Learned potentials made this structure. NEP89 quenched the two films, and PET-MAD relaxed them, and then, with every mass set to 25 u, melted the middle of the stack at 5000 K, held it at 3200 K for 4.5 ps, cooled it to 1400 K in 9 ps and then to 100 K, and relaxed it. r²SCAN at 500 eV (PAW, Γ point, dipole correction) then relaxed it for up to 12 steps, towards 0.12 eV/Å. Atoms tagged 0 stayed where the potentials put them, and those tagged 2 moved as one body. The undoped stacks' and crystalline oxides' values were calculated beforehand in the DFT code, with the same PAW files. A threshold shift is the vacuum step of a blank, which is the same stack with a layer of HfO₂, less this stack's. In trials with Tc alone, no chain of bonds joined the silica to the hafnia in 8 of 11 cells. The shift of such a cell is that of two separate faces with the oxide between them, and not of a bonded gate stack.", "check_against_measurements": "This method missed its check: for six elements, differences between mean shifts were 0.32 V off, where 0.25 was allowed and predicting no change gives 0.44. That supports a large change's direction, and not its size. The other quantities are unchecked. Measured with Al alone, in other stacks: +40 mV for each 10¹⁴/cm² (Suarez-Segovia et al., IEEE Electron Device Letters), and +0.12 V for 0.56 nm of its oxide (Zheng et al., IEEE Transactions on Electron Devices, 2022). No measured shift was compared for Tc.", "limits": "There is no silicon channel, gate metal or fixed charge, and the layer was put at the interface by hand. The potentials have no explicit long-range electrostatics. PET-MAD's energies favour large dipoles more than r²SCAN's do, so it probably exaggerates differences between layers. The slab's free faces can set its gap. The melt's height is fixed by an assumed volume for each oxide, which the added thickness mostly repeats.", "note": "This is one small glass. Its step scatters from glass to glass by 0.6 to 1.2 V, depending on the layer, so only the mean of many is a prediction. A state's shares are as the DFT code divides it among the atoms, and another division would give other shares.", "zero_of_the_shifts": "The blank only adds HfO₂ to HfO₂, which should shift nothing, yet its vacuum step lies 0.26 ± 0.05 V from that of the stack with no layer, for an unknown cause. So the zero of these shifts is unsure by about that much, and those from the blank were mostly more negative than the measured ones.", "r2SCAN": {"vacuum_step_hafnia_less_silica_eV": -1.43, "slab_gap_eV": 0.774, "highest_filled_state_shares": {"O": 0.96, "Si": 0.0, "Hf": 0.04, "Al": 0.0, "Tc": 0.0}, "lowest_empty_state_shares": {"O": 0.46, "Si": 0.0, "Hf": 0.02, "Al": 0.02, "Tc": 0.51}, "threshold_shift_V": 0.403, "largest_force_left_eV_per_angstrom": 0.105, "dopants": {"Al": {"effective_coordination_number": 3.8, "oxygen_bond_angstrom": 1.761, "share_of_its_oxygens_on_Si": 0.25, "share_of_its_oxygens_on_Hf": 0.42}, "Tc": {"effective_coordination_number": 4.07, "oxygen_bond_angstrom": 1.754, "share_of_its_oxygens_on_Si": 0.0, "share_of_its_oxygens_on_Hf": 0.61}}, "Si_O_Si_bridges": 45, "oxygens_on_one_Si": 6, "O_O_bonds": 0}, "structure_from_the_learned_potentials": {"cell_angstrom": [10.5, 10.5, 30.0], "elements": "O Si O Si O O O O O O Si O Si O O O O Si O Si O O O Si O O Si O O O O Si Si Si O O Si O Si O O O O O O O Si Si Si O Si O Si Si O Si O O O O Si O Si Si O O O O O O Si O O Hf O O O O O O O Hf O O Hf O O Hf Hf Hf Hf O O O O O Hf O O O O O Hf O Hf Hf Hf O Hf O Hf Hf O O O Hf O Hf Hf O O O O Hf O O O O O O Hf O O Hf O O Hf O O Hf Hf O O O O Al O O O O O Tc O O Al Tc Tc O O O O O O Al O O Tc O O Al O O", "tags": "1000110001011011010110111001100111110001110011100010011110000100000001001121121222111222111222112121122121211221121121122122122221122211211222111111111111111111111111111111", "positions_angstrom": [[1.242, 2.886, 10.189], [8.499, 0.38, 6.236], [6.005, 5.307, 7.829], [9.253, 5.872, 6.771], [9.014, 0.681, 10.787], [6.977, 3.736, 9.714], [2.183, 1.842, 8.017], [8.112, 10.235, 7.68], [0.698, 2.908, 6.097], [2.88, 8.297, 9.653], [9.8, 2.844, 6.944], [7.647, 7.386, 10.451], [0.977, 1.704, 9.135], [5.594, 0.103, 7.21], [3.105, 3.774, 11.856], [6.969, 9.828, 11.504], [1.512, 9.627, 7.686], [6.507, 8.542, 10.605], [10.091, 1.973, 8.28], [9.082, 7.274, 9.627], [4.392, 4.186, 9.573], [7.318, 10.379, 5.224], [6.687, 1.008, 9.53], [4.18, 4.694, 11.11], [7.03, 2.139, 11.82], [7.854, 5.862, 5.939], [1.434, 7.113, 5.922], [10.305, 9.348, 12.175], [4.032, 8.705, 14.576], [1.994, 0.681, 5.657], [9.397, 4.352, 7.31], [10.145, 10.003, 10.704], [2.585, 8.794, 13.908], [1.571, 3.249, 11.728], [9.86, 6.054, 10.359], [2.71, 8.494, 12.29], [5.011, 2.874, 6.021], [5.503, 6.865, 5.721], [4.252, 7.87, 5.729], [6.244, 8.985, 9.077], [5.112, 8.084, 11.238], [0.875, 0.319, 9.997], [9.069, 6.907, 8.035], [4.816, 9.271, 5.013], [9.768, 8.74, 9.732], [3.505, 6.167, 11.127], [7.0, 3.71, 11.347], [2.5, 8.381, 8.077], [2.096, 2.129, 6.413], [8.59, 2.023, 6.214], [3.528, 7.785, 11.07], [5.71, 4.23, 5.44], [5.738, 3.947, 8.705], [9.704, 5.31, 11.804], [8.35, 4.408, 11.858], [7.42, 0.811, 10.98], [0.506, 4.404, 12.107], [1.685, 7.072, 7.542], [0.053, 6.23, 5.803], [9.991, 10.393, 5.93], [1.025, 9.971, 6.156], [5.643, 4.495, 11.836], [6.66, 10.376, 8.392], [6.28, 5.552, 6.228], [3.852, 8.416, 7.196], [5.303, 1.534, 5.139], [3.381, 3.003, 5.987], [5.571, 2.79, 7.566], [1.128, 8.597, 5.327], [1.559, 1.995, 12.721], [5.718, 0.02, 5.587], [2.946, 6.941, 5.236], [3.629, 5.045, 19.208], [0.735, 7.792, 18.189], [6.395, 9.251, 23.167], [6.797, 9.918, 14.472], [0.741, 5.348, 18.868], [6.393, 4.005, 23.168], [0.913, 9.593, 17.287], [8.146, 3.678, 24.979], [8.145, 8.93, 24.98], [4.643, 5.119, 23.462], [6.801, 5.308, 17.952], [7.987, 0.088, 21.333], [9.816, 9.96, 20.742], [9.894, 9.253, 23.164], [1.152, 1.236, 24.927], [8.144, 10.368, 23.454], [8.01, 6.361, 16.653], [2.393, 4.793, 17.561], [7.998, 1.55, 18.226], [9.897, 1.278, 22.973], [4.646, 1.236, 24.926], [2.891, 4.006, 23.169], [2.048, 3.035, 18.824], [0.746, 1.52, 16.389], [4.645, 10.366, 23.455], [7.193, 2.751, 19.693], [1.142, 3.676, 24.987], [1.236, 10.182, 21.317], [9.559, 6.891, 17.533], [6.394, 6.529, 22.977], [2.894, 7.782, 24.558], [9.184, 4.792, 20.715], [2.894, 2.53, 24.554], [5.64, 3.929, 18.694], [9.894, 2.532, 24.555], [9.787, 0.74, 19.156], [9.978, 8.171, 13.73], [1.14, 8.93, 24.981], [1.144, 5.117, 23.461], [1.123, 1.231, 18.345], [6.576, 0.31, 19.138], [2.897, 1.283, 22.966], [4.701, 2.618, 20.201], [2.989, 3.496, 20.77], [4.64, 3.676, 24.982], [3.207, 6.506, 20.817], [3.071, 9.595, 20.53], [9.897, 4.002, 23.168], [8.137, 1.24, 24.924], [3.271, 2.486, 15.081], [1.15, 6.489, 24.93], [1.143, 10.369, 23.453], [4.661, 0.136, 21.31], [2.899, 6.532, 22.974], [2.893, 9.257, 23.172], [9.894, 6.528, 22.977], [8.146, 6.488, 24.932], [8.715, 2.112, 16.399], [6.223, 1.3, 20.895], [6.392, 1.279, 22.968], [4.645, 8.926, 24.98], [6.395, 7.78, 24.559], [8.418, 7.7, 15.114], [0.688, 2.814, 20.871], [9.894, 7.785, 24.556], [4.38, 4.918, 21.424], [4.943, 0.698, 15.95], [6.392, 2.531, 24.552], [8.146, 5.118, 23.459], [4.644, 6.486, 24.936], [1.589, 5.082, 21.216], [4.246, 3.865, 17.013], [1.958, 10.332, 14.405], [7.998, 9.429, 15.562], [9.95, 8.422, 19.689], [2.096, 7.879, 19.744], [4.706, 9.1, 18.503], [9.707, 3.18, 18.59], [0.865, 4.084, 16.307], [9.896, 3.272, 15.742], [5.939, 2.978, 14.683], [8.806, 4.678, 15.728], [0.675, 10.369, 15.71], [10.475, 4.106, 19.9], [6.392, 9.059, 18.347], [9.656, 9.888, 15.01], [1.307, 7.932, 14.438], [4.293, 0.652, 13.267], [7.754, 10.142, 17.231], [6.18, 2.459, 17.391], [6.978, 8.152, 19.609], [5.124, 10.071, 14.324], [2.668, 0.322, 19.025], [4.284, 8.052, 21.042], [4.896, 2.436, 15.849], [6.633, 7.978, 16.945], [9.612, 6.433, 12.938], [2.785, 1.315, 13.708], [2.114, 6.64, 17.177], [10.044, 2.853, 14.157]]}, "structure_after_r2SCAN": {"cell_angstrom": [10.5, 10.5, 30.0], "elements": "O Si O Si O O O O O O Si O Si O O O O Si O Si O O O Si O O Si O O O O Si Si Si O O Si O Si O O O O O O O Si Si Si O Si O Si Si O Si O O O O Si O Si Si O O O O O O Si O O Hf O O O O O O O Hf O O Hf O O Hf Hf Hf Hf O O O O O Hf O O O O O Hf O Hf Hf Hf O Hf O Hf Hf O O O Hf O Hf Hf O O O O Hf O O O O O O Hf O O Hf O O Hf O O Hf Hf O O O O Al O O O O O Tc O O Al Tc Tc O O O O O O Al O O Tc O O Al O O", "tags": "1000110001011011010110111001100111110001110011100010011110000100000001001121121222111222111222112121122121211221121121122122122221122211211222111111111111111111111111111111", "positions_angstrom": [[1.242, 2.92, 10.148], [8.499, 0.38, 6.236], [6.005, 5.307, 7.829], [9.253, 5.872, 6.771], [9.027, 0.658, 10.797], [6.985, 3.741, 9.71], [2.183, 1.842, 8.017], [8.112, 10.235, 7.68], [0.698, 2.908, 6.097], [2.892, 8.275, 9.651], [9.8, 2.844, 6.944], [7.684, 7.397, 10.452], [0.98, 1.716, 9.117], [5.594, 0.103, 7.21], [3.122, 3.738, 11.858], [6.961, 9.827, 11.492], [1.512, 9.627, 7.686], [6.526, 8.534, 10.59], [10.091, 1.973, 8.28], [9.107, 7.28, 9.614], [4.397, 4.167, 9.582], [7.318, 10.379, 5.224], [6.695, 1.006, 9.533], [4.195, 4.67, 11.114], [7.066, 2.141, 11.815], [7.854, 5.862, 5.939], [1.434, 7.113, 5.922], [10.389, 9.332, 12.132], [4.124, 8.735, 14.527], [1.994, 0.681, 5.657], [9.397, 4.352, 7.31], [10.176, 10.006, 10.674], [2.669, 8.81, 13.873], [1.578, 3.249, 11.683], [9.893, 6.072, 10.359], [2.766, 8.482, 12.267], [5.011, 2.874, 6.021], [5.503, 6.865, 5.721], [4.252, 7.87, 5.729], [6.253, 8.98, 9.071], [5.142, 8.04, 11.22], [0.898, 0.339, 9.989], [9.069, 6.907, 8.035], [4.816, 9.271, 5.013], [9.796, 8.746, 9.708], [3.517, 6.139, 11.145], [7.022, 3.709, 11.337], [2.5, 8.381, 8.077], [2.096, 2.129, 6.413], [8.59, 2.023, 6.214], [3.558, 7.755, 11.047], [5.71, 4.23, 5.44], [5.738, 3.947, 8.705], [9.728, 5.315, 11.79], [8.364, 4.428, 11.852], [7.434, 0.805, 10.972], [0.534, 4.411, 12.089], [1.685, 7.072, 7.542], [0.053, 6.23, 5.803], [9.991, 10.393, 5.93], [1.025, 9.971, 6.156], [5.66, 4.484, 11.839], [6.66, 10.376, 8.392], [6.28, 5.552, 6.228], [3.852, 8.416, 7.196], [5.303, 1.534, 5.139], [3.381, 3.003, 5.987], [5.571, 2.79, 7.566], [1.128, 8.597, 5.327], [1.549, 1.956, 12.63], [5.718, 0.02, 5.587], [2.946, 6.941, 5.236], [3.809, 5.183, 19.014], [0.815, 7.887, 18.061], [6.476, 9.407, 23.001], [6.878, 9.968, 14.334], [0.85, 5.48, 18.693], [6.474, 4.16, 23.002], [1.002, 9.704, 17.205], [8.227, 3.834, 24.813], [8.226, 9.085, 24.814], [4.724, 5.274, 23.296], [6.905, 5.334, 17.783], [8.069, 0.208, 21.169], [9.891, 10.003, 20.625], [9.975, 9.408, 22.998], [1.233, 1.392, 24.761], [8.225, 10.523, 23.288], [8.101, 6.413, 16.518], [2.508, 4.942, 17.442], [8.09, 1.57, 18.087], [9.978, 1.433, 22.807], [4.727, 1.392, 24.76], [2.972, 4.161, 23.003], [2.119, 3.205, 18.766], [0.829, 1.616, 16.288], [4.726, 10.522, 23.289], [7.317, 2.818, 19.499], [1.223, 3.832, 24.821], [1.306, 10.297, 21.148], [9.633, 6.994, 17.379], [6.475, 6.684, 22.811], [2.975, 7.938, 24.392], [9.348, 4.858, 20.497], [2.974, 2.685, 24.388], [5.722, 3.98, 18.517], [9.976, 2.687, 24.389], [9.841, 0.769, 19.006], [10.072, 8.174, 13.681], [1.221, 9.085, 24.815], [1.225, 5.272, 23.295], [1.174, 1.38, 18.272], [6.638, 0.394, 18.976], [2.978, 1.438, 22.801], [4.814, 2.74, 20.049], [3.11, 3.559, 20.715], [4.721, 3.832, 24.816], [3.328, 6.618, 20.625], [3.156, 9.708, 20.38], [9.978, 4.157, 23.002], [8.218, 1.395, 24.758], [3.437, 2.523, 14.805], [1.231, 6.644, 24.765], [1.224, 10.524, 23.288], [4.741, 0.265, 21.147], [2.98, 6.688, 22.808], [2.974, 9.412, 23.006], [9.975, 6.684, 22.811], [8.227, 6.644, 24.766], [8.824, 2.124, 16.256], [6.323, 1.396, 20.74], [6.473, 1.434, 22.802], [4.726, 9.081, 24.814], [6.476, 7.936, 24.393], [8.451, 7.778, 15.012], [0.807, 2.876, 20.79], [9.976, 7.94, 24.39], [4.462, 5.024, 21.271], [5.06, 0.778, 15.712], [6.473, 2.686, 24.386], [8.227, 5.274, 23.293], [4.725, 6.641, 24.77], [1.683, 5.148, 20.998], [4.309, 3.89, 16.844], [2.058, 10.362, 14.345], [8.097, 9.521, 15.405], [10.052, 8.466, 19.583], [2.191, 8.0, 19.598], [4.748, 9.213, 18.382], [9.964, 3.191, 18.419], [1.04, 4.129, 16.132], [10.044, 3.294, 15.666], [6.066, 3.094, 14.552], [8.966, 4.698, 15.684], [0.768, 10.445, 15.625], [10.683, 4.177, 19.754], [6.433, 9.116, 18.214], [9.764, 9.938, 14.923], [1.391, 7.956, 14.414], [4.333, 0.597, 13.083], [7.802, 10.138, 17.084], [6.267, 2.502, 17.203], [7.04, 8.316, 19.537], [5.208, 10.084, 14.175], [2.746, 0.507, 18.927], [4.378, 8.161, 20.895], [4.995, 2.516, 15.681], [6.625, 7.926, 16.92], [9.674, 6.423, 12.946], [2.846, 1.3, 13.529], [2.22, 6.774, 17.037], [10.162, 2.913, 14.071]]}, "run_times": ["melt and quench of 2 cells with the learned potential PET-MAD, 64 runs (172 atoms): 3,551 to 6,414 s each on 4 vCPUs (AMD EPYC, Intel Xeon).", "r²SCAN relaxation, 128 runs (172 atoms): 168 to 1,793 s each on 16 vCPUs (AMD EPYC, Intel Xeon).", "HSE06 single point, 2 runs (172 atoms): 1,101 to 1,253 s each on 16 vCPUs (AMD EPYC, Intel Xeon)."]}